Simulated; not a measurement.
{"formula": "Ag2CdSnBr6", "space_group": "R3", "property": "Mössbauer parameters", "of": {"nucleus": "119Sn"}, "method": {"name": "r²SCAN+rVV10", "program": "dft", "known_error": "In our tests its isomer shifts missed 27 measured ones by 0.12 mm/s on average, and its splittings were typically a quarter off, and too large for tin(II)."}, "notes": ["The parameters are for atoms at rest. Velocities are for the γ ray of 23.87 keV. The splitting has the sign of eQVzz, for the excited level's tabulated quadrupole moment Q of −132 mb (Stone, IAEA, INDC(NDS)-0833, 2021).", "The isomer shift is against CaSnO₃ or SnO₂, from the density at the nucleus by a straight line that is fitted to the measured shifts of 27 sites. How well it ranks similar crystals hasn't been tested.", "Spin–orbit coupling is left out, which can move the gradients at and beside Sn. In our tests it moved some heavy elements' by next to nothing, and Bi's in Bi₂Se₃ by over half.", "The remaining notes are on the crystal's structure and ground state.", "r²SCAN+rVV10 puts Cu's and Ag's filled d levels too high, so such a compound's gap is typically 1 to 2 eV too narrow, and can close."], "values": {"sites": {"Sn": {"isomer_shift_mm_per_s": 4.21, "quadrupole_splitting_mm_per_s": -0.09, "Vzz_1e21_V_per_m2": 1.11, "asymmetry": 0, "Vzz_axis": "along c"}}}, "structure": {"cell": {"a": 7.12, "c": 19.647}, "sites": [["Ag", "3a", 0, 0, 0], ["Ag", "3a", 0, 0, 0.4914], ["Cd", "3a", 0, 0, 0.6825], ["Sn", "3a", 0, 0, 0.1859], ["Br", "9b", 0.0135, 0.6988, 0.5927], ["Br", "9b", 0.0085, 0.3345, 0.7548]], "relaxed_in": "r²SCAN+rVV10", "starting_structure": "a calculated one from the Alexandria database"}, "ground_state": {"method": "r²SCAN+rVV10", "program": "dft", "energy_above_hull_meV_per_atom": 42, "magnetic_order": "none"}, "notes_on_the_results": {"notes": ["By Löwdin's projections, Sn's valence shell holds 1.96 s and 1.44 p electrons, of which the p orbital along the axis of Vzz holds 0.48 electrons, and the two across it 0.48 each on average. These counts move charge from anions to cations, so they compare only between sites with like neighbours, and to about 0.03 electron. In our tests an imbalance of under 0.2 electron followed the gradient poorly. In a few test crystals an s electron was worth about +3.6 mm/s of shift, and a p electron −0.4."]}, "run_times": {"this_property": ["r²SCAN+rVV10 single point with electric field gradients (10 atoms, 162 k-points): 49 s on 4 vCPUs (Intel Xeon).", "r²SCAN+rVV10 single point (10 atoms, 162 k-points): 70 s on 4 vCPUs (Intel Xeon).", "Together these used 7.9 vCPU-minutes."]}}